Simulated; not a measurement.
{"formula": "CaZn2(OH)6·2H2O", "space_group": "P2_1/c", "property": "large polarons", "method": {"name": "r²SCAN, by Fröhlich's model and Feynman's solution of it, from the band masses, the Born charges and the vibrations at Γ", "program": "dft", "known_error": "In our tests on six simple semiconductors and halides, the electrons' coupling lay within 20% of the value that follows from measurements in five (listed by Devreese, arXiv:cond-mat/0004497) and was half of it in CuCl (whose measured phonon we took from memory), and holes, edges of d or f bands and compounds of Pb, Bi or Po weren't tested."}, "notes": ["Masses are in electron masses, at the polar phonons' energy from each band edge, and α is the Fröhlich coupling. The model leaves out short-range forces, which can trap a carrier whatever its α.", "The remaining notes are on the crystal's structure and ground state.", "The gap in r²SCAN is typically 20 to 30% too narrow, by our tests."], "caution": "The crystal's structure or ground state is in some doubt; see the notes after the results.", "values": {"electron_frohlich_coupling": 2.42, "electron_polaron_binding_meV": 159, "electron_polaron_mass_m_e": 0.78, "hole_frohlich_coupling": 7.6, "hole_polaron_binding_meV": null, "hole_polaron_mass_m_e": null, "mean_longitudinal_polar_phonon_meV": 63}, "structure": {"cell": {"a": 6.357, "b": 10.862, "c": 5.749, "beta": 103.16}, "sites": [["Ca", "2a", 0, 0, 0], ["Zn", "4e", 0.4646, 0.1673, 0.8384], ["O", "4e", 0.0356, 0.6568, 0.2262], ["O", "4e", 0.1589, 0.1288, 0.7637], ["O", "4e", 0.3446, 0.542, 0.7463], ["O", "4e", 0.4649, 0.6786, 0.3066], ["H", "4e", 0.0331, 0.2398, 0.2732], ["H", "4e", 0.101, 0.1218, 0.5921], ["H", "4e", 0.1927, 0.6697, 0.2417], ["H", "4e", 0.3344, 0.5547, 0.9093], ["H", "4e", 0.4646, 0.1034, 0.2353]], "relaxed_in": "r²SCAN", "starting_structure": "a calculated one from the Materials Project"}, "ground_state": {"method": "r²SCAN", "program": "dft", "energy_above_hull_meV_per_atom": 0, "magnetic_order": "none"}, "notes_on_the_results": {"notes": ["ε∞ is 2.54 and ε₀ is 5.93, and 1/ε∞ − 1/ε₀, as a mean over directions, is 0.224. The longitudinal polar modes that screen most lie between 27 and 141 meV. One mean stands for them only roughly.", "Electrons, at Γ: the conductivity mass is 0.48, and α uses ⟨√m⟩² = 0.47. Summed over the polar modes, α is 2.42, and with a mean phonon of 63 meV the length √(ħ/2mω) is 11.3 Å. The polaron is bound by 159 meV, and its mass is 0.78.", "Holes, at Γ: the conductivity mass is 5.5, and α uses ⟨√m⟩² = 4.6, over 2 bands. Summed over the polar modes, α is 7.60, and with a mean phonon of 63 meV the length √(ħ/2mω) is 3.6 Å. The polaron is bound by 569 meV, and its mass is 150. With the band's anisotropy, the coupling adds to the polaron's mass, to first order, as α = 8.72 would in a round band. The bands' mixing, which is left out, would make the polaron heavier. By direction and band, the masses run from about 0.98 to 17 or more, so one mass stands for them only roughly. The polaron's binding and mass count as no value, since so strongly coupled a carrier may well trap itself and hop, which a large polaron's model doesn't describe.", "Each band within 0.12 eV of an edge is calculated out to 0.4 Å⁻¹ from it, and interpolated smoothly between the calculated directions. The conductivity mass is from the carriers' mean squared speed in those bands, by Boltzmann's weights. Their kT is set to two fifths of the phonons' energy, so that a parabolic band's current would be carried at that energy.", "For the coupling and the range of masses, a band is taken as a parabola in each direction, which understates α and the polaron's mass where it flattens further out. Where it doesn't reach the phonons' energy, the parabola is fitted where it comes nearest to that, and is rough. In the coupling, a split-off band counts by its Boltzmann factor at 300 K, or is left out if it's over 0.04 eV away and flat in some direction. A polaron's mass is the conductivity mass times the factor that Feynman's whole solution gives for the ellipsoid that best fits its band.", "The remaining notes are on the crystal's structure and ground state.", "Learned potentials relaxed some other structures of this formula and put them higher, and DFT didn't calculate them, so one may still be lower."]}, "run_times": {"this_property": ["r²SCAN DFPT Γ-point phonons, permittivity and Born charges with their ground state (42 atoms, 36 k-points, further k-points of its own for the field's response): 3.0 min on 16 vCPUs (Intel Xeon).", "r²SCAN single point with band energies (42 atoms, 36 k-points, bands at 105 k-points): 30 s on 16 vCPUs (Intel Xeon).", "Together these used 57 vCPU-minutes."]}}